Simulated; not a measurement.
{"formula": "Pd15Bi4Sb", "space_group": "P4/mmm", "property": "relaxed structure and formation energy", "method": {"name": "r²SCAN", "program": "dft", "known_error": "On compounds other than oxides and halides in our tests, it missed measured formation enthalpies by 0.06 eV per atom and volumes by 1.6% on average. Its competing phases and elements may have used any of our builds. Put on one zero, their energies agreed within 0.13 meV per atom in nine of ten, but about one magnetic run in fifty ended in another state."}, "notes": ["A learned potential took the relaxation's first steps, and DFT finished it. No distortion of lower symmetry was looked for, except any that an order of spins or orbitals brings, so the crystal may be unstable against one.", "The hull is built from a list of measured and predicted phases of these elements, in the same method. Most of those were relaxed by a learned potential and then loosely by DFT, which in a few left the potential's cell as it was.", "In our tests the cohesive energies of 22 transition metals missed by 0.4 eV per atom on average, and a compound carries its elements' errors in proportion.", "Without spin–orbit coupling, which lowers free atoms of Tl, Pb, Bi and Po, the cohesive energy is too high.", "The states at the Fermi level are averaged over about 0.1 eV.", "A label such as Pd1 counts that element's sites, in the structure's order.", "The formation energy is relative to fcc Pd (ferromagnetic in r²SCAN, unlike the real metal; the moments lower that metal by about 10 meV per Pd atom), rhombohedral Bi and rhombohedral Sb.", "Our list of phases has no other structure of this formula, so none was compared."], "structure": {"cell": {"a": 4.086, "c": 20.455}, "sites": [["Pd", "1a", 0, 0, 0], ["Pd", "2e", 0, 0.5, 0.5], ["Pd", "2g", 0, 0, 0.1964], ["Pd", "2g", 0, 0, 0.399], ["Pd", "4i", 0, 0.5, 0.0947], ["Pd", "4i", 0, 0.5, 0.2983], ["Bi", "2h", 0.5, 0.5, 0.1974], ["Bi", "2h", 0.5, 0.5, 0.3992], ["Sb", "1c", 0.5, 0.5, 0]], "relaxed_in": "r²SCAN", "before_relaxation": {"source": "a calculated one from the Alexandria database", "space_group": "P4/mmm", "cell": {"a": 4.139, "c": 20.482}, "sites": [["Pd", "1a", 0, 0, 0], ["Pd", "2e", 0, 0.5, 0.5], ["Pd", "2g", 0, 0, 0.1966], ["Pd", "2g", 0, 0, 0.399], ["Pd", "4i", 0, 0.5, 0.0946], ["Pd", "4i", 0, 0.5, 0.2982], ["Bi", "2h", 0.5, 0.5, 0.1972], ["Bi", "2h", 0.5, 0.5, 0.3991], ["Sb", "1c", 0.5, 0.5, 0]]}}, "values": {"formation_energy_eV_per_atom": -0.237, "energy_above_hull_meV_per_atom": 40, "cohesive_energy_eV_per_atom": 3.9, "band_gap_eV": 0.0, "states_at_fermi_level_per_eV_per_atom": 0.92, "unenhanced_sommerfeld_coefficient_mJ_per_K2_per_mol_of_atoms": 2.16, "density_g_per_cm3": 12.42, "volume_Å3_per_atom": 17.07, "magnetic_order": "none", "formation_energy_with_spin_orbit_eV_per_atom": -0.193, "band_gap_with_spin_orbit_eV": 0.0, "states_at_fermi_level_with_spin_orbit_per_eV_per_atom": 0.86, "dimensions_of_bonding": 3, "is_polar": false, "nearest_neighbours_Å": {"Pd–Pd": 2.81, "Pd–Sb": 2.81, "Pd–Bi": 2.89}, "neighbours": {"Pd1": "8 Pd at 2.81 Å and 4 Sb at 2.89 Å [cuboctahedron]", "Pd2, Pd3, Pd4 and Pd6": "8 Pd at 2.89 to 2.92 Å and 4 Bi at 2.89 to 2.90 Å [cuboctahedron]", "Pd5": "8 Pd (2 at 2.81, 4 at 2.89 and 2 at 2.92 Å), 2 Sb at 2.81 Å and 2 Bi at 2.93 Å [cuboctahedron]", "Bi1 and Bi2": "12 Pd at 2.89 to 2.93 Å [cuboctahedron]", "Sb": "12 Pd (8 at 2.81 and 4 at 2.89 Å) [cuboctahedron]"}, "lowest_mixture_of_other_formulas": [{"formula": "Pd3Bi", "space_group": "Pmma", "share_of_atoms": 0.786, "formation_energy_eV_per_atom": -0.239, "structure_is_from": "the Materials Project"}, {"formula": "Pd20Sb7", "space_group": "R-3", "share_of_atoms": 0.193, "formation_energy_eV_per_atom": -0.439, "structure_is_from": "the Materials Project"}, {"formula": "Pd5Bi", "space_group": "C2/m", "share_of_atoms": 0.021, "formation_energy_eV_per_atom": -0.195, "structure_is_from": "Alexandria"}], "energy_above_that_mixture_meV_per_atom": 40}, "notes_on_the_results": {"notes": ["The values with spin–orbit coupling rest on a further run, with no atom moved. All the others leave it out. In our tests on four compounds of Pb, formation energies lay 0.12 eV per atom below measured enthalpies on average without the coupling, and 0.03 below with it. The coupling's change in the states at the Fermi level is only rough, above all near a band's edge, since its tetrahedra aren't corrected for the bands' curvature.", "The relaxed crystal is itself among the listed phases, one from Alexandria.", "No lower state came from starting with parallel or opposed spins."]}, "run_times": {"relaxation_and_ground_state": ["The learned potential PET-MAD, first guess at the structure, which DFT may not use (20 atoms): 15 s on 4 vCPUs (AMD EPYC).", "r²SCAN single point, 12 runs (20 atoms): from 23 s to 85 s (both of those: 98 k-points, spin-polarised, light settings) on 4 vCPUs, summing to 8.0 min.", "r²SCAN single point, 3 runs (20 atoms): from 45 s (676 k-points) to 52 s (98 k-points, spin-polarised, light settings) on 16 vCPUs (Intel Xeon), summing to 2.5 min.", "r²SCAN relaxation (20 atoms, 128 k-points, 5 steps): 40 s on 16 vCPUs (Intel Xeon).", "r²SCAN single point with band energies (20 atoms, 128 k-points, bands at 96 k-points): 43 s on 16 vCPUs (Intel Xeon).", "r²SCAN single point with density of states (20 atoms, 50 k-points, 400-point k-mesh for the density of states): 17 s on 16 vCPUs (Intel Xeon).", "r²SCAN+SOC single point with density of states (20 atoms, 50 k-points, 400-point k-mesh for the density of states): 91 s on 16 vCPUs (Intel Xeon).", "Together these used 2.1 vCPU-hours."]}}